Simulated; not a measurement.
{"formula": "Mg6ZrO8", "space_group": "Fm-3m", "property": "shifts of the vibrations at Γ with pressure", "method": {"name": "harmonic modes at Γ, from force constants by perturbation theory in r²SCAN, in cells with 2% less and more volume, with the shape and atoms relaxed", "program": "The DFT code, with our own scripts for the modes and their slopes", "known_error": "In our tests on 14 insulators without moments, half of 62 measured slopes, all under 10 cm⁻¹ per GPa, were met within 0.4, and nine in ten within 1.1."}, "notes": ["A Grüneisen parameter is −d ln ν/d ln V, and a slope is that times the frequency over the bulk modulus, both at zero pressure and 0 K.", "In our tests, two codes' Grüneisen parameters differed by up to 0.15 for lines above 170 cm⁻¹, and mostly by up to 0.4 for those from 90 to 150, and none under 90 was compared. For a line near 90 cm⁻¹ that pressure softens fast, they were −5.9 and −4.4.", "Polar modes are taken at their transverse frequencies.", "The remaining notes are on the crystal's structure and ground state.", "The gap in r²SCAN is typically 20 to 30% too narrow, by our tests."], "structure": {"cell": {"a": 8.577}, "sites": [["Mg", "24d", 0, 0.25, 0.25], ["Zr", "4a", 0, 0, 0], ["O", "8c", 0.25, 0.25, 0.25], ["O", "24e", 0.2404, 0, 0]], "relaxed_in": "r²SCAN", "starting_structure": "a guess, made by putting other elements into a structure that a learned potential had relaxed, and scaling its cell"}, "values": {"highest_mode_slope_cm-1_per_GPa": 2.6, "highest_mode_gruneisen_parameter": 0.51, "least_gruneisen_parameter_of_modes_from_50_cm-1": 0.51, "modes": [{"frequency_cm-1": 160, "symmetry": "T2u", "allowed_in": "neither Raman nor infrared", "gruneisen_parameter": 2.8, "slope_cm-1_per_GPa": 3.3, "kinetic_energy_and_motion": "Mg 97%"}, {"frequency_cm-1": 174, "symmetry": "T1u", "allowed_in": "infrared", "gruneisen_parameter": 0.75, "slope_cm-1_per_GPa": 0.9, "kinetic_energy_and_motion": "Zr 52%, Mg 38%"}, {"frequency_cm-1": 248, "symmetry": "Eu", "allowed_in": "neither Raman nor infrared", "gruneisen_parameter": 2.21, "slope_cm-1_per_GPa": 4.0, "kinetic_energy_and_motion": "Mg 100%"}, {"frequency_cm-1": 283, "symmetry": "T1g", "allowed_in": "neither Raman nor infrared", "gruneisen_parameter": 2.78, "slope_cm-1_per_GPa": 5.8, "kinetic_energy_and_motion": "O 100%; stretches Mg–O"}, {"frequency_cm-1": 316, "symmetry": "T2u", "allowed_in": "neither Raman nor infrared", "gruneisen_parameter": 1.14, "slope_cm-1_per_GPa": 2.6, "kinetic_energy_and_motion": "Mg 78%, O 22%"}, {"frequency_cm-1": 326, "symmetry": "T2g", "allowed_in": "Raman", "gruneisen_parameter": 1.99, "slope_cm-1_per_GPa": 4.8, "kinetic_energy_and_motion": "O 100%; stretches Mg–O"}, {"frequency_cm-1": 336, "symmetry": "T1u", "allowed_in": "infrared", "gruneisen_parameter": 2.87, "slope_cm-1_per_GPa": 7.0, "kinetic_energy_and_motion": "O 59%, Mg 41%; stretches Mg–O"}, {"frequency_cm-1": 343, "symmetry": "T1u", "allowed_in": "infrared", "gruneisen_parameter": 1.63, "slope_cm-1_per_GPa": 4.1, "kinetic_energy_and_motion": "Mg 96%"}, {"frequency_cm-1": 355, "symmetry": "T2u", "allowed_in": "neither Raman nor infrared", "gruneisen_parameter": 2.79, "slope_cm-1_per_GPa": 7.3, "kinetic_energy_and_motion": "O 76%, Mg 24%; stretches Mg–O"}, {"frequency_cm-1": 414, "symmetry": "T1u", "allowed_in": "infrared", "gruneisen_parameter": 1.74, "slope_cm-1_per_GPa": 5.3, "kinetic_energy_and_motion": "O 65%, Mg 34%; stretches Mg–O"}, {"frequency_cm-1": 500, "symmetry": "T1u", "allowed_in": "infrared", "gruneisen_parameter": 0.76, "slope_cm-1_per_GPa": 2.8, "kinetic_energy_and_motion": "O 58%, Mg 36%"}, {"frequency_cm-1": 524, "symmetry": "A2u", "allowed_in": "neither Raman nor infrared", "gruneisen_parameter": 0.89, "slope_cm-1_per_GPa": 3.4, "kinetic_energy_and_motion": "Mg 100%"}, {"frequency_cm-1": 531, "symmetry": "T2g", "allowed_in": "Raman", "gruneisen_parameter": 1.1, "slope_cm-1_per_GPa": 4.3, "kinetic_energy_and_motion": "O 100%; stretches Mg–O"}, {"frequency_cm-1": 536, "symmetry": "Eg", "allowed_in": "Raman", "gruneisen_parameter": 0.62, "slope_cm-1_per_GPa": 2.5, "kinetic_energy_and_motion": "O 100%; stretches Zr–O"}, {"frequency_cm-1": 588, "symmetry": "T1u", "allowed_in": "infrared", "gruneisen_parameter": 0.7, "slope_cm-1_per_GPa": 3.0, "kinetic_energy_and_motion": "O 69%, Mg 16%, Zr 15%; stretches Zr–O"}, {"frequency_cm-1": 689, "symmetry": "A1g", "allowed_in": "Raman", "gruneisen_parameter": 0.51, "slope_cm-1_per_GPa": 2.6, "kinetic_energy_and_motion": "O 100%; stretches Zr–O"}], "bulk_modulus_GPa": 137}, "ground_state": {"method": "r²SCAN", "program": "dft", "energy_above_hull_meV_per_atom": 139, "magnetic_order": "none"}, "notes_on_the_results": {"notes": ["A separate calculation of its harmonic spectrum, by frozen waves, found no imaginary mode at its own wavevectors."]}, "run_times": {"this_property": ["r²SCAN relaxation in a fixed cell, 3 runs (15 atoms, 6×6×6 k-mesh): from 9 s (1 step) to 16 s (3 steps) on 4 vCPUs (AMD EPYC), summing to 35 s.", "r²SCAN DFPT Γ-point phonons with their ground state, 3 runs (15 atoms, 4×4×4 k-mesh): 14 to 18 s each on 16 vCPUs (AMD EPYC), summing to 49 s.", "Together these used 15 vCPU-minutes."]}}